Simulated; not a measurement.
{"series": "Sb adatoms at steps of Pt", "what_changes": "the step", "about": "These values are gathered from the members' own records, and the series may have further members that aren't given here. A pair of members is compared in the methods that have both. The methods disagree on it if two put it in opposite orders, each by more than any stated margin, and it's otherwise too close to tell if one is within that margin. Signs are counted likewise. A percentage is null where the mean size is within the margin. Agreement between methods doesn't show that they're right.", "quantities": [{"quantity": "barrier for hopping along the step's foot, in eV", "methods_and_checks": ["Plane-wave PAW in the DFT code. Sites and paths were searched on a learned potential that was corrected to each member's first method, and were converged in every semilocal one, while any hybrid's values are single points. The steps lie only four to six rows apart, and wider terraces weren't tried. That, the slab's thinness and its k-mesh can each move a small value by a large part of itself. A barrier for hopping is the highest saddle on the lowest route that was found from the adatom's lowest site to a copy of it, less that site's energy. Against 5 measured barriers along steps, r²SCAN+rVV10's median error is 35% (0.27 eV), and against 10 measured Ehrlich–Schwoebel barriers it is 0.15 eV (120% of their mean size), with 0.68 eV the worst. PBEsol's are 39% and 136%, and RPBE's 30% and 98%. Always guessing the median measured value would err by 18% and 0.05 eV (44%), so both miss our marks. It was noticed afterwards that one measured descent probably counts from a trap at the step's brink. Counted so, r²SCAN+rVV10's median error falls to 0.10 eV (85%), which still misses. Real steps have kinks, at which descent can be easier."], "members": [{"member": "a B step (with a triangular microfacet) of Pt(111)", "note": "Its own record lists a doubt.", "PBEsol": 0.6, "r²SCAN+rVV10": 0.601, "RPBE": 0.483}, {"member": "a close-packed step of Pt(100)", "note": "Its own record lists a doubt.", "r²SCAN+rVV10": 0.659, "PBEsol": 0.64, "RPBE": 0.594}, {"member": "an A step (with a square microfacet) of Pt(111)", "note": "Its own record lists a doubt.", "PBEsol": 0.672, "r²SCAN+rVV10": 0.664, "RPBE": 0.614}], "agreement": {"margin": 0.02, "all methods": {"on_each_member's_sign": {"agree": 3, "disagree": 0}, "on_each_pair's_order": {"agree": 2, "disagree": 0, "too_close_to_tell": 1}}, "r²SCAN+rVV10 against PBEsol": {"on_each_member's_sign": {"agree": 3, "disagree": 0}, "on_each_pair's_order": {"agree": 2, "disagree": 0, "too_close_to_tell": 1}, "mean_difference": 0.004, "mean_absolute_difference_as_percent_of_the_mean_size": 1.5, "mean_absolute_difference_in_changes_between_members_as_percent_of_their_mean_size": 37.5}, "RPBE against PBEsol": {"on_each_member's_sign": {"agree": 3, "disagree": 0}, "on_each_pair's_order": {"agree": 2, "disagree": 0, "too_close_to_tell": 1}, "mean_difference": -0.0737, "mean_absolute_difference_as_percent_of_the_mean_size": 11.6, "mean_absolute_difference_in_changes_between_members_as_percent_of_their_mean_size": 98.6}}}, {"quantity": "Ehrlich–Schwoebel barrier, by a hop, in eV", "methods_and_checks": ["Plane-wave PAW in the DFT code. Sites and paths were searched on a learned potential that was corrected to each member's first method, and were converged in every semilocal one, while any hybrid's values are single points. The steps lie only four to six rows apart, and wider terraces weren't tried. That, the slab's thinness and its k-mesh can each move a small value by a large part of itself. An Ehrlich–Schwoebel barrier is the descent's saddle less that of the terrace's hop. Against 5 measured barriers along steps, r²SCAN+rVV10's median error is 35% (0.27 eV), and against 10 measured Ehrlich–Schwoebel barriers it is 0.15 eV (120% of their mean size), with 0.68 eV the worst. PBEsol's are 39% and 136%, and RPBE's 30% and 98%. Always guessing the median measured value would err by 18% and 0.05 eV (44%), so both miss our marks. It was noticed afterwards that one measured descent probably counts from a trap at the step's brink. Counted so, r²SCAN+rVV10's median error falls to 0.10 eV (85%), which still misses. Real steps have kinks, at which descent can be easier."], "members": [{"member": "a B step (with a triangular microfacet) of Pt(111)", "note": "Its own record lists a doubt.", "PBEsol": 0.357, "r²SCAN+rVV10": 0.375, "RPBE": 0.347}, {"member": "a close-packed step of Pt(100)", "note": "Its own record lists a doubt.", "r²SCAN+rVV10": 0.186, "PBEsol": 0.176, "RPBE": 0.112}, {"member": "an A step (with a square microfacet) of Pt(111)", "note": "Its own record lists a doubt.", "PBEsol": 0.19, "r²SCAN+rVV10": 0.218, "RPBE": 0.157}], "agreement": {"margin": 0.02, "all methods": {"on_each_member's_sign": {"agree": 3, "disagree": 0}, "on_each_pair's_order": {"agree": 2, "disagree": 0, "too_close_to_tell": 1}}, "r²SCAN+rVV10 against PBEsol": {"on_each_member's_sign": {"agree": 3, "disagree": 0}, "on_each_pair's_order": {"agree": 2, "disagree": 0, "too_close_to_tell": 1}, "mean_difference": 0.0187, "mean_absolute_difference_as_percent_of_the_mean_size": 7.7, "mean_absolute_difference_in_changes_between_members_as_percent_of_their_mean_size": 9.9}, "RPBE against PBEsol": {"on_each_member's_sign": {"agree": 3, "disagree": 0}, "on_each_pair's_order": {"agree": 2, "disagree": 0, "too_close_to_tell": 1}, "mean_difference": -0.0357, "mean_absolute_difference_as_percent_of_the_mean_size": 14.8, "mean_absolute_difference_in_changes_between_members_as_percent_of_their_mean_size": 29.8}}}, {"quantity": "Ehrlich–Schwoebel barrier, by exchange, in eV", "methods_and_checks": ["Plane-wave PAW in the DFT code. Sites and paths were searched on a learned potential that was corrected to each member's first method, and were converged in every semilocal one, while any hybrid's values are single points. The steps lie only four to six rows apart, and wider terraces weren't tried. That, the slab's thinness and its k-mesh can each move a small value by a large part of itself. An Ehrlich–Schwoebel barrier is the descent's saddle less that of the terrace's hop. Against 5 measured barriers along steps, r²SCAN+rVV10's median error is 35% (0.27 eV), and against 10 measured Ehrlich–Schwoebel barriers it is 0.15 eV (120% of their mean size), with 0.68 eV the worst. PBEsol's are 39% and 136%, and RPBE's 30% and 98%. Always guessing the median measured value would err by 18% and 0.05 eV (44%), so both miss our marks. It was noticed afterwards that one measured descent probably counts from a trap at the step's brink. Counted so, r²SCAN+rVV10's median error falls to 0.10 eV (85%), which still misses. Real steps have kinks, at which descent can be easier."], "members": [{"member": "a B step (with a triangular microfacet) of Pt(111)", "note": "Its own record lists a doubt.", "PBEsol": 0.414, "r²SCAN+rVV10": 0.343, "RPBE": 0.365}, {"member": "a close-packed step of Pt(100)", "note": "Its own record lists a doubt.", "r²SCAN+rVV10": 0.296, "PBEsol": 0.333, "RPBE": 0.255}, {"member": "an A step (with a square microfacet) of Pt(111)", "note": "Its own record lists a doubt.", "PBEsol": 0.173, "r²SCAN+rVV10": 0.145, "RPBE": 0.079}], "agreement": {"margin": 0.02, "all methods": {"on_each_member's_sign": {"agree": 3, "disagree": 0}, "on_each_pair's_order": {"agree": 3, "disagree": 0}}, "r²SCAN+rVV10 against PBEsol": {"on_each_member's_sign": {"agree": 3, "disagree": 0}, "on_each_pair's_order": {"agree": 3, "disagree": 0}, "mean_difference": -0.0453, "mean_absolute_difference_as_percent_of_the_mean_size": 14.8, "mean_absolute_difference_in_changes_between_members_as_percent_of_their_mean_size": 17.8}, "RPBE against PBEsol": {"on_each_member's_sign": {"agree": 3, "disagree": 0}, "on_each_pair's_order": {"agree": 3, "disagree": 0}, "mean_difference": -0.0737, "mean_absolute_difference_as_percent_of_the_mean_size": 24.0, "mean_absolute_difference_in_changes_between_members_as_percent_of_their_mean_size": 18.7}}}, {"quantity": "energy at the step's foot, from the terrace, in eV", "methods_and_checks": ["Plane-wave PAW in the DFT code. Sites and paths were searched on a learned potential that was corrected to each member's first method, and were converged in every semilocal one, while any hybrid's values are single points. The steps lie only four to six rows apart, and wider terraces weren't tried. That, the slab's thinness and its k-mesh can each move a small value by a large part of itself. It is negative where the step's foot binds the adatom more strongly than the terrace does. It wasn't checked against measurements."], "members": [{"member": "a B step (with a triangular microfacet) of Pt(111)", "note": "Its own record lists a doubt.", "PBEsol": -0.526, "r²SCAN+rVV10": -0.489, "RPBE": -0.312}, {"member": "a close-packed step of Pt(100)", "note": "Its own record lists a doubt.", "r²SCAN+rVV10": 0.088, "PBEsol": 0.073, "RPBE": 0.143}, {"member": "an A step (with a square microfacet) of Pt(111)", "note": "Its own record lists a doubt.", "PBEsol": -0.806, "r²SCAN+rVV10": -0.769, "RPBE": -0.615}], "agreement": {"margin": 0.02, "all methods": {"on_each_member's_sign": {"agree": 3, "disagree": 0}, "on_each_pair's_order": {"agree": 3, "disagree": 0}}, "r²SCAN+rVV10 against PBEsol": {"on_each_member's_sign": {"agree": 3, "disagree": 0}, "on_each_pair's_order": {"agree": 3, "disagree": 0}, "mean_difference": 0.0297, "mean_absolute_difference_as_percent_of_the_mean_size": 6.3, "mean_absolute_difference_in_changes_between_members_as_percent_of_their_mean_size": 2.5}, "RPBE against PBEsol": {"on_each_member's_sign": {"agree": 3, "disagree": 0}, "on_each_pair's_order": {"agree": 3, "disagree": 0}, "mean_difference": 0.158, "mean_absolute_difference_as_percent_of_the_mean_size": 33.8, "mean_absolute_difference_in_changes_between_members_as_percent_of_their_mean_size": 16.4}}}, {"quantity": "adsorption energy at the step's foot, in eV", "methods_and_checks": ["Plane-wave PAW in the DFT code. Sites and paths were searched on a learned potential that was corrected to each member's first method, and were converged in every semilocal one, while any hybrid's values are single points. The steps lie only four to six rows apart, and wider terraces weren't tried. That, the slab's thinness and its k-mesh can each move a small value by a large part of itself. An adsorption energy is from the clean slab and the free atom, and is negative where the atom binds. Against 26 measured adsorption energies of metal atoms, nearly all on metals, r²SCAN+rVV10's median error is 26% (0.53 eV; always guessing the measured median gives 15%), and it binds too strongly in 21. That misses our mark of 10%."], "members": [{"member": "a B step (with a triangular microfacet) of Pt(111)", "note": "Its own record lists a doubt.", "PBEsol": -5.631, "r²SCAN+rVV10": -5.424, "RPBE": -4.419}, {"member": "a close-packed step of Pt(100)", "note": "Its own record lists a doubt.", "r²SCAN+rVV10": -5.716, "PBEsol": -5.895, "RPBE": -4.709}, {"member": "an A step (with a square microfacet) of Pt(111)", "note": "Its own record lists a doubt.", "PBEsol": -5.853, "r²SCAN+rVV10": -5.627, "RPBE": -4.667}], "agreement": {"margin": 0.02, "all methods": {"on_each_member's_sign": {"agree": 3, "disagree": 0}, "on_each_pair's_order": {"agree": 3, "disagree": 0}}, "r²SCAN+rVV10 against PBEsol": {"on_each_member's_sign": {"agree": 3, "disagree": 0}, "on_each_pair's_order": {"agree": 3, "disagree": 0}, "mean_difference": 0.204, "mean_absolute_difference_as_percent_of_the_mean_size": 3.5, "mean_absolute_difference_in_changes_between_members_as_percent_of_their_mean_size": 17.8}, "RPBE against PBEsol": {"on_each_member's_sign": {"agree": 3, "disagree": 0}, "on_each_pair's_order": {"agree": 3, "disagree": 0}, "mean_difference": 1.19, "mean_absolute_difference_as_percent_of_the_mean_size": 20.6, "mean_absolute_difference_in_changes_between_members_as_percent_of_their_mean_size": 9.8}}}]}